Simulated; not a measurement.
{"guest": "F", "face": "Ni(100)", "about": "F on the face and between the atoms under it. That bears on whether it gathers at the face of a growing film of Ni, or is buried in it.", "coverage": "1 F atom in the cell, or 1.8 on each nm²", "method": "Plane-wave PAW DFT in VASP 6.6.1, with its usual datasets at 450 eV. rev-vdW-DF2 made the structures, from the proposals of the learned potential PET-MAD. RPBE, BEEF-vdW and r²SCAN+rVV10 are single points on those, with all lengths scaled to each one's own lattice. The face is an ideal one, in a small cell with no other defect, and energies are electronic unless they say otherwise. The slab is Ni63, 10.4 Å thick with its lowest 18 atoms held, in a cell of 0.55 nm² by 24 Å. Its k-mesh is 3×3 for structures and 5×5 for energies, which are extrapolated from a Gaussian smearing of 0.2 eV, and have a dipole correction. The slab is a ferromagnet in every run, and rev-vdW-DF2's nonlocal term has its form for spin. Against rev-vdW-DF2's, lengths are +1.8% in RPBE, +1.2% in BEEF-vdW, -0.6% in r²SCAN+rVV10. A depth is measured from the surface that a ball of radius 4 Å traces as it rolls over the film's nuclei. An atom is on the face where that is negative, shallow down to 2.15 Å, and deep from there to 4.3 Å.", "search": "PET-MAD relaxed 49 starts of the atom, on the face and under it, and found 7 minima that leave the other atoms on their sites. DFT relaxed the lowest few of each zone, and also started in up to three shallow holes where PET-MAD has no minimum. A zone's state is the lowest that ended there. Any structure in which whole planes of the film had slid was set aside, even if lower, since these values are for the unfaulted film. PET-MAD then tried 18 bands between near minima, and 48 pushes of the atom. A top is the highest saddle that DFT converged on the lowest route that was found between two states, and was followed down on both sides. A route may begin at any site on the face whose depth is less than −0.8 Å, since moves along the face are taken to be easier. A lower state or route may exist, and a hop this near the face needn't have the bulk's barrier.", "known_errors": ["Our check against measurements, mostly quoted ones, had only lone atoms in pure metals, with no halogen and only two on a lattice site. It added the interstitials' zero-point energies. For the deepest H's energy against the enthalpy of solution in the bulk, in 14 cases (H), rev-vdW-DF2 was off by a mean 0.11 eV (24% of their mean size), and by 21% in the changes between them, which met our mark. The first figure is 42% in RPBE, 52% in BEEF-vdW and 23% in r²SCAN+rVV10. For the face's state against the deepest, beside the enthalpy of segregation, in 15 cases (C, S, Si and H), rev-vdW-DF2 was off by a mean 0.29 eV (23% of their mean size), and by 56% in the changes between them, which missed our mark. The first figure is 25% in RPBE, 25% in BEEF-vdW and 30% in r²SCAN+rVV10. Those on a lattice site were off by 0.70 eV (50%) and 0.75 eV (79%), against measurements that we had marked beforehand as weak.", "For the barriers against measured ones, most of which are of diffusion in the bulk and were set beside the inner hop's, in 15 cases (C, H, N and O), rev-vdW-DF2 was off by a mean 0.24 eV (18% of their mean size), and by 34% in the changes between them, which missed our mark. The first figure is 17% in RPBE, 19% in BEEF-vdW and 19% in r²SCAN+rVV10.", "In random samples, the differences between a case's states and tops moved by a mean 0.01 eV (1% of their mean size) and at most 0.10 eV, in 174 cases, with two more k-points each way in rev-vdW-DF2. Lone atoms' formation energies then moved by a mean 0.01 eV (1% of their mean size) and at most 0.14 eV, in 171 cases. The Bader charges' grid wasn't tested.", "Our DFT code, a second code with its own datasets, differed on the energies between states and tops by a mean 0.02 eV (1% of their mean size) and at most 0.14 eV, in 122 cases, and in r²SCAN+rVV10 by a mean 0.02 eV (1% of their mean size) and at most 0.15 eV, in 122 cases. It didn't repeat the formation energies.", "On lattice sites, a larger slab moved those differences in rev-vdW-DF2 by a mean 0.11 eV (13% of their mean size) and at most 0.53 eV, in 18 cases, and the formation energies by a mean 0.09 eV (5% of their mean size) and at most 0.59 eV, in 20 cases.", "Between the atoms, a larger slab moved those differences in rev-vdW-DF2 by a mean 0.08 eV (4% of their mean size) and at most 0.37 eV, in 9 cases, and the formation energies by a mean 0.05 eV (4% of their mean size) and at most 0.20 eV, in 9 cases.", "With three times the starts, on the same potential, 1 of 119 states and 1 of 15 tops were new or over 0.05 eV lower."], "states": {"on the face": {"formation_energy_eV": {"from": "HF less ½ H2, in the gas", "rev-vdW-DF2": -0.52, "RPBE": -0.28, "BEEF-vdW": -0.5, "r²SCAN+rVV10": -0.89, "range": "0.61 eV, 111% of their mean size", "signs": "agree"}, "in_rev-vdW-DF2": {"depth_Å": -1.63, "height_over_the_clean_face's_outermost_atoms_Å": 1.54, "nearest_neighbours_Å": {"Ni": [1.93, 1.93]}, "bader_charge_e": -0.65, "largest_move_of_a_film_atom_Å": 0.12, "strain_energy_of_the_film_without_its_guests_on_the_structures_mesh_eV": 0.08, "change_of_the_cell's_moment_μB": 0.2, "wavenumbers_cm-1": "73 248 381", "it_and_its_neighbours_Å": "F 0.00 0.00 1.54; Ni -1.29 -0.01 0.10; Ni 1.29 -0.01 0.10"}}, "shallow": "No minimum was found that leaves the other atoms on their sites. DFT's starts there ended 1 on the face, 1 with one of the film's atoms moved by over 1.5 Å and 1 deep. The lowest structure at that depth, with one of the film's atoms moved by over 1.5 Å, lies +4.23 eV from the state on the face, in rev-vdW-DF2 on the structures' mesh.", "deep": {"formation_energy_eV": {"from": "HF less ½ H2, in the gas", "rev-vdW-DF2": 4.01, "RPBE": 4.19, "BEEF-vdW": 3.9, "r²SCAN+rVV10": 3.6, "range": "0.59 eV, 15% of their mean size", "signs": "agree"}, "energy_over_that_on_the_face_eV": {"rev-vdW-DF2": 4.53, "RPBE": 4.48, "BEEF-vdW": 4.4, "r²SCAN+rVV10": 4.49, "range": "0.13 eV, 3% of their mean size", "signs": "agree"}, "in_rev-vdW-DF2": {"depth_Å": 2.37, "height_over_the_clean_face's_outermost_atoms_Å": -2.45, "nearest_neighbours_Å": {"Ni": [1.86, 1.86, 1.88, 1.89]}, "bader_charge_e": -0.68, "largest_move_of_a_film_atom_Å": 0.51, "strain_energy_of_the_film_without_its_guests_on_the_structures_mesh_eV": 2.2, "change_of_the_cell's_moment_μB": 0.7, "wavenumbers_cm-1": "396 437 482", "it_and_its_neighbours_Å": "F 0.00 0.00 -2.45; Ni -1.45 0.01 -3.62; Ni 1.45 0.01 -3.62; Ni 0.00 -1.44 -1.23; Ni 0.00 1.45 -1.25"}}}, "barriers": {"from the face to the deep state": "Unknown, which doesn't show that it's high. The search hadn't ended after 80 DFT calculations."}, "run_times": ["rev-vdW-DF2 single points on a crystal at several volumes in VASP (1 atoms): 356 s on 16 vCPUs (AMD EPYC).", "RPBE single points on a crystal at several volumes in VASP (1 atoms): 41 s on 16 vCPUs (AMD EPYC).", "BEEF-vdW single points on a crystal at several volumes in VASP (1 atoms): 380 s on 16 vCPUs (AMD EPYC).", "r²SCAN+rVV10 single points on a crystal at several volumes in VASP (1 atoms): 106 s on 16 vCPUs (AMD EPYC).", "a search with the learned potential PET-MAD, 4 runs (63 to 64 atoms): 56 to 2,548 s each on 16 vCPUs (AMD EPYC, Intel Xeon).", "rev-vdW-DF2 relaxation of a slab in VASP, with the learned potential PET-MAD choosing the steps, 10 runs (63 to 64 atoms): 2,397 to 13,017 s each on 16 vCPUs (AMD EPYC, Intel Xeon).", "rev-vdW-DF2 single point on a slab in VASP, with Bader's charges by critic2, 4 runs (63 to 64 atoms): 2,572 to 3,434 s each on 16 vCPUs (AMD EPYC).", "RPBE, BEEF-vdW and r²SCAN+rVV10 single points on a slab in VASP, 3 runs (63 to 64 atoms): 15,302 to 17,341 s each on 16 vCPUs (AMD EPYC, Intel Xeon).", "rev-vdW-DF2 test for spin, force constants of a guest, and single point without it in VASP, 2 runs (64 atoms): 3,486 to 3,665 s each on 16 vCPUs (AMD EPYC, Intel Xeon).", "rev-vdW-DF2 search for a saddle in VASP, with the learned potential PET-MAD choosing the steps, 3 runs (64 atoms): 4,047 to 17,511 s each on 16 vCPUs (AMD EPYC, Intel Xeon).", "rev-vdW-DF2 band between two minima in VASP, with the learned potential PET-MAD choosing the steps, 2 runs (64 atoms): 29,000 to 29,484 s each on 32 vCPUs (AMD EPYC).", "rev-vdW-DF2 relaxations from a saddle's two sides in VASP, with the learned potential PET-MAD choosing the steps (64 atoms): 15,491 s on 16 vCPUs (AMD EPYC).", "rev-vdW-DF2 relaxation of a molecule, and its single points in four functionals, in VASP, 2 runs (2 atoms): 132 to 278 s each on 16 vCPUs (AMD EPYC, Intel Xeon)."]}